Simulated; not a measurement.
{"formula": "KLuW2O8", "space_group": "C2/c", "property": "the optical frequencies, with the atoms that move in each", "method": {"name": "lattice dynamics at Γ, starting from the crystal as relaxed in optB86b-vdW", "program": "VASP 6.6.1", "run_in": "optB86b-vdW", "as_run": ["VASP calculated the vibrations at Γ from displacements in optB86b-vdW, for the relaxed crystal."], "in_general": "The harmonic frequencies at the zone centre of the primitive cell are calculated in the ground state's own method and magnetic order, for a metal or an insulator. They leave out the longitudinal shift, anharmonicity and the rest of the zone, so they can't show that a crystal is stable. Against 15 or more crystals' measurements, r²SCAN's and HSE06's highest frequency was typically 2 or 3% off, more if soft. Our DFT code gives the force constants, or VASP the forces on displaced atoms, from which our own scripts take them. The scripts impose the crystal's symmetry and the acoustic sum rule, and find the modes."}, "notes": ["VASP calculated the vibrations at Γ from displacements in optB86b-vdW, for the relaxed crystal."], "structure": {"cell": {"a": 10.632, "b": 10.261, "c": 7.488, "beta": 130.71}, "sites": [["K", "4e", 0, 0.2013, 0.25], ["Lu", "4e", 0, 0.7726, 0.25], ["W", "8f", 0.1979, 0.5004, 0.2347], ["O", "8f", 0.0222, 0.3899, 0.968], ["O", "8f", 0.1239, 0.0841, 0.6874], ["O", "8f", 0.1921, 0.4238, 0.4462], ["O", "8f", 0.2214, 0.1593, 0.1212]], "relaxed_in": "optB86b-vdW", "starting_structure": "a measured one from the Crystallography Open Database"}, "values": {"lowest_optical_vibration_at_Γ_in_cm⁻¹": 62, "highest_vibration_at_Γ_without_the_longitudinal_shift_in_cm⁻¹": 915}, "notes_on_the_results": {"notes": ["Optical vibrations at Γ in cm⁻¹, each with the element that has the largest share of its kinetic energy: 62 (56% Lu), 85 (82% W), 97 (49% Lu), 98 (50% W), 102 (43% W), 107 (58% Lu), 109 (52% Lu), 110 (49% W), 114 (84% K), 118 (54% W), 127 (78% K), 129 (49% K), 140 (67% K), 145 (71% W), 153 (69% K), 154 (47% K), 157 (88% O), 169 (68% W), 172 (81% O), 176 (86% O), 185 (47% W), 194 (51% W), 201 (93% O), 216 (44% W), 220 (48% O), 229 (91% O), 230 (91% O), 254 (86% O), 256 (64% O), 276 (91% O), 277 (81% O), 283 (99% O), 288 (96% O), 293 (95% O), 296 (99% O), 307 (91% O), 318 (95% O), 334 (93% O), 338 (94% O), 340 (85% O), 358 (89% O), 363 (94% O), 369 (94% O), 385 (93% O), 393 (88% O), 406 (96% O), 422 (96% O), 425 (99% O), 425 (99% O), 438 (99% O), 455 (89% O), 513 (100% O), 517 (100% O), 593 (92% O), 608 (91% O), 663 (98% O), 669 (98% O), 707 (95% O), 727 (95% O), 749 (93% O), 757 (93% O), 764 (92% O), 765 (92% O), 792 (92% O), 820 (93% O), 861 (99% O), 891 (97% O), 901 (98% O), 915 (97% O). In a polar crystal these are the transverse frequencies.", "Each element's frequency in cm⁻¹, if one of its atoms moved in every primitive cell, all in step, with the other atoms held, as a root mean square over sites and directions: K 133, Lu 137, W 262 and O 511. The root mean square of all the frequencies at Γ, with the three acoustic ones as zero, is 434 cm⁻¹."]}, "run_times": {"this_calculation": ["VASP, optB86b-vdW forces in one displaced cell for Γ phonons, 36 runs (24 atoms, 3×3×3 k-mesh): 3.7 to 8.3 min each on 16 vCPUs, summing to 3.5 h."]}}